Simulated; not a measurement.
{"formula": "Li4Ca(BO3)2", "space_group": "Pnnm", "property": "point defect", "of": {"defect": "Mg on Li's site", "site": ["Li", "4g", 0.169, 0.4523, 0]}, "method": {"name": "HSE06 supercell at one k-point, with the atoms held where r²SCAN left them after a search in PBEsol, and corrected for its size", "program": "VASP 6.6.1, with our DFT code for the band gap and the permittivities, and pydefect 0.10.1 for the correction"}, "notes": ["Charges from +1 to −1 were calculated, in a supercell of 104 atoms whose images lie 10.6 Å apart. There, at one mean-value k-point, away from Γ, VASP relaxed twelve defect structures with PBEsol, and then, with r²SCAN, the best at each charge that the defect held. A relaxation stops, often at its first step in the second functional, once it is predicted to gain under 4 meV more in the first or 8 meV in the second, and that gain is counted. One that runs out of steps may have up to 50 meV left. The size correction (after Kumagai and Oba) uses a static permittivity of 5.6 to 11.6 by axis. Of two sites it is on the one that is lowest at a charge of +1, by 0.57 eV in PBEsol. Its other charges were started only there, and on another site its levels may differ.", "This Mg has its usual valence at a charge of +1, so at −1 the last electrons may be trapped on the host's atoms beside it, or lie in its own 3s shell. Only the nearest neighbours are listed, so longer bonds may be left out.", "The remaining notes are on the crystal's structure and ground state.", "The gap in r²SCAN is typically 20 to 30% too narrow, by our tests."], "caution": "Some of these results are doubtful; see the notes after them.", "structure": {"cell": {"a": 8.055, "b": 9.211, "c": 3.464}, "sites": [["Li", "4g", 0.169, 0.4523, 0], ["Li", "4g", 0.4854, 0.8019, 0], ["Ca", "2a", 0, 0, 0], ["B", "4g", 0.2274, 0.7098, 0], ["O", "4g", 0.0711, 0.6499, 0], ["O", "4g", 0.2526, 0.8584, 0], ["O", "4g", 0.3647, 0.6188, 0]], "relaxed_in": "r²SCAN", "starting_structure": "a calculated one from the Materials Project"}, "values": {"host_band_gap_eV": 6.68, "stable_charges": null, "transition_levels": [{"charges": "+1/-1", "above_valence_band_eV": null, "below_conduction_band_eV": null}]}, "ground_state": {"method": "r²SCAN", "program": "our DFT code", "energy_above_hull_meV_per_atom": 0, "magnetic_order": "none"}, "notes_on_the_results": {"notes": ["VASP then ran HSE06 on three of the defect's structures and on the perfect cell, with the atoms held. Those are the states that were stable in r²SCAN or might become so, and the hybrid hasn't tested any other charge. The valence-band top is the perfect cell's highest level, moved by r²SCAN's step from its k-point to the true top, and the gap of 6.7 eV is HSE06's by our DFT code.", "The study in r²SCAN has these doubts. At a charge of −1, but for the move of the conduction-band bottom to HSE06's, electrons are bound hardly more deeply than in the perfect crystal, if at all, and may lie on the host. So that charge isn't counted. Whether a charge more negative than +1 is stable isn't known, since that turns on an energy that this method can't give. The hybrid ran only on its structures, so a level beside a charge of −1 isn't settled here either.", "As the Fermi level rises through the gap, the defect's charge seems to go from +1 to −1. (+1/−1) isn't settled, and came out 5.76 eV above the valence-band top and 0.92 eV below the conduction-band bottom. It takes more than one electron at once (negative U), and there the charge 0 lies 0.23 eV higher.", "Counting from the valence-band top, the study from r²SCAN's energies, in the same gap, has (+1/−1) at 5.71 eV. Not all of that study's levels are settled.", "At a charge of +1, it has 5 O at 1.98 to 2.14 Å and 1 B at 2.45 Å, where Li had 5 O at 1.98 to 2.20 Å and 1 B at 2.42 Å. At a charge of −1, it has 5 O at 1.94 to 2.25 Å and 1 B at 2.53 Å, where Li had 5 O at 1.98 to 2.20 Å and 1 B at 2.42 Å.", "HSE06 often makes so wide a gap too narrow, by a few tenths of an eV or, in the widest, by over 2 eV, so levels may lie further from one edge or both than is given, and one just inside the true gap may be missed."], "on_the_method": {"known_error": "Twenty donors' levels were 0.13 eV from measured ones on average, but the eight deeper than 0.1 eV were 0.3 off and the worst 1.2."}}, "run_times": {"this_property": ["Our DFT code, r²SCAN single point (26 atoms, 40 k-points): 9 s on 4 vCPUs (Intel Xeon).", "Our DFT code, HSE06 single point with band energies (26 atoms, 24 k-points, bands at 1 k-point): 60 s on 16 vCPUs (Intel Xeon).", "Our DFT code, r²SCAN single point with band energies (26 atoms, 108 k-points, bands at 4 k-points): 11 s on 4 vCPUs (Intel Xeon).", "Our DFT code, r²SCAN DFPT Γ-point phonons, permittivity and Born charges with their ground state (26 atoms, 40 k-points, further k-points of its own for the field's response): 39 s on 16 vCPUs (AMD EPYC).", "pydefect, finite-size charge corrections, 13 runs: 2 to 4 s each on 4 vCPUs, summing to 30 s.", "Its runs, timed or not, include those on the perfect crystal, and the semilocal search for the defect's structures."]}}